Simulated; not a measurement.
{"material": "amorphous Be₀.₇Y₀.₃O₁.₁₅ on monolayer MoS₂", "family": "amorphous insulators on monolayer channels", "design": {"channel": "MoS2", "host": "Be", "guest": "Y", "share": 0.3, "nitrogen": 0}, "what": "one cell of amorphous Be₀.₇Y₀.₃O₁.₁₅", "formula": "Be42Y18O69", "method": "Quenched from the melt with the learned potential PET-MAD, which also gave the vibrations, and relaxed with its cell in r²SCAN (our DFT code). The gap with vibrations is from one snapshot, so its difference from the gap at rest is noisy. A gap is at Γ. It passes over one filled level for every 20 anions, and up to as many empty ones that are spread over fewer than ten atoms. The optical permittivity is from r²SCAN in VASP.", "check_against_measurements": {"summary": "This method failed its check, against 20 barriers for holes by photoemission on MoS₂ and WS₂ of one or more layers. A change of insulator was 1.31 eV off (root mean square), where 0.5 was allowed and predicting no change gives 1.28. The values were 1.0 eV off, and the worst, one each of TiO₂ and ZnO, 2.5 eV. Three changes of channel on silica were 0.95 eV off, against 0.57. Six conduction edges by internal photoemission were from 0.4 eV too low to 1.4 eV too high. These figures are from before hydrogen was tethered to the anions in the melt. The channel's gap, which the barrier for electrons subtracts, is unchecked, as are the density, the permittivity and the bonds.", "properties": {}}, "caveats": ["By our own rule, a cell is partly crystallised if its cations' strongest Bragg peak is over half a perfect crystal's. Glassy ones have 0.15 to 0.4 of it, and some lie between.", "The hybrid's gaps of these glasses can miss those of real films by about 2 eV either way. Silica's is 9.9 eV against a measured 8.9 (Afanas'ev and Stesmans, 2000)."], "quench_ps": 15.0, "partly_crystallised": false, "density_g_cm3": 3.706, "optical_permittivity_zz": 3.17, "gap_ev": {"r2scan": 4.714, "hse06": 5.781, "dielectric_dependent_pbe0": 7.138, "dielectric_dependent_pbe0_with_vibrations": 6.925}, "cations": {"Be": {"anions_around": 3.595, "median_bond_angstrom": 1.603}, "Y": {"anions_around": 7.167, "median_bond_angstrom": 2.337}}, "largest_force_left_ev_angstrom": 0.048, "structure_from_learned_potential": {"lattice_angstrom": [[11.162, 0.0, 0.0], [0.0, 11.162, 0.0], [0.0, 0.0, 11.162]], "sites_fractional": [["Be", 0.8392, 0.1029, 0.3864], ["Y", 0.3686, 0.6845, 0.7114], ["Be", 0.2728, 0.7765, 0.9436], ["O", 0.1514, 0.5612, 0.1505], ["O", 0.0388, 0.3408, 0.4677], ["Y", 0.8385, 0.4886, 0.8227], ["Be", 0.3314, 0.9467, 0.7339], ["O", 0.3531, 0.5121, 0.4746], ["Be", 0.67, 0.688, 0.5551], ["Y", 0.2241, 0.7436, 0.1856], ["O", 0.9608, 0.9248, 0.6222], ["Be", 0.4636, 0.1513, 0.8513], ["O", 0.4227, 0.8623, 0.1509], ["O", 0.513, 0.646, 0.8784], ["Be", 0.9718, 0.9161, 0.4873], ["O", 0.5089, 0.4847, 0.2875], ["Be", 0.7936, 0.8805, 0.0907], ["O", 0.4842, 0.3046, 0.1433], ["O", 0.6318, 0.3271, 0.5661], ["O", 0.5773, 0.7225, 0.6653], ["O", 0.0267, 0.8535, 0.818], ["O", 0.0143, 0.1811, 0.8752], ["Y", 0.1769, 0.1567, 0.7625], ["Be", 0.8159, 0.7507, 0.4538], ["Be", 0.9528, 0.3259, 0.3545], ["O", 0.857, 0.9262, 0.976], ["O", 0.0042, 0.9687, 0.2133], ["Be", 0.4625, 0.7403, 0.1988], ["O", 0.7864, 0.1585, 0.9517], ["Y", 0.5301, 0.8746, 0.9842], ["O", 0.6893, 0.2168, 0.1711], ["O", 0.3055, 0.2891, 0.6324], ["Be", 0.0995, 0.9143, 0.3089], ["O", 0.382, 0.2836, 0.8694], ["O", 0.7462, 0.046, 0.3054], ["O", 0.3858, 0.0893, 0.2273], ["Be", 0.3129, 0.4329, 0.5908], ["O", 0.4535, 0.0706, 0.9718], ["O", 0.8046, 0.2919, 0.7805], ["O", 0.4648, 0.9451, 0.378], ["O", 0.1597, 0.3756, 0.8083], ["O", 0.6674, 0.7456, 0.4091], ["Be", 0.8107, 0.5154, 0.4459], ["Be", 0.0728, 0.9073, 0.7003], ["O", 0.656, 0.3412, 0.9673], ["O", 0.561, 0.6917, 0.1117], ["Be", 0.0604, 0.3137, 0.9279], ["Be", 0.6955, 0.0811, 0.1878], ["Be", 0.0928, 0.4449, 0.7011], ["Y", 0.7056, 0.6402, 0.2389], ["Be", 0.0113, 0.6574, 0.3639], ["Be", 0.7659, 0.031, 0.9835], ["Be", 0.4706, 0.4392, 0.1613], ["O", 0.2015, 0.6789, 0.8467], ["O", 0.1733, 0.4897, 0.5936], ["Y", 0.2216, 0.5119, 0.9825], ["O", 0.0162, 0.1569, 0.6326], ["Y", 0.2922, 0.8963, 0.4887], ["O", 0.7898, 0.7582, 0.591], ["O", 0.2403, 0.9272, 0.2813], ["Be", 0.6999, 0.2413, 0.868], ["O", 0.5944, 0.1708, 0.7933], ["O", 0.8785, 0.627, 0.3936], ["Be", 0.1055, 0.7717, 0.8879], ["Be", 0.3384, 0.0151, 0.9084], ["O", 0.0902, 0.9662, 0.4397], ["O", 0.9585, 0.4565, 0.677], ["O", 0.373, 0.0789, 0.7635], ["Be", 0.4357, 0.093, 0.3658], ["Be", 0.465, 0.6304, 0.0161], ["O", 0.3355, 0.6879, 0.0285], ["Be", 0.0091, 0.1111, 0.2318], ["Be", 0.6462, 0.4558, 0.6091], ["O", 0.9466, 0.1763, 0.3428], ["O", 0.3698, 0.4799, 0.7266], ["O", 0.6822, 0.9785, 0.0875], ["O", 0.0171, 0.3752, 0.2332], ["Y", 0.1209, 0.1651, 0.4641], ["Y", 0.0402, 0.0049, 0.0057], ["O", 0.167, 0.3186, 0.0426], ["Be", 0.2357, 0.5911, 0.499], ["O", 0.6011, 0.0035, 0.6195], ["Be", 0.2599, 0.0768, 0.2892], ["Be", 0.9017, 0.0558, 0.6323], ["O", 0.1971, 0.9628, 0.6796], ["Y", 0.659, 0.9433, 0.4424], ["Y", 0.8269, 0.8407, 0.767], ["Y", 0.3313, 0.1995, 0.0709], ["O", 0.3034, 0.1016, 0.4347], ["Be", 0.5532, 0.8757, 0.686], ["O", 0.6472, 0.4994, 0.7409], ["Be", 0.0891, 0.4612, 0.4874], ["Be", 0.0901, 0.2697, 0.1552], ["O", 0.5357, 0.1744, 0.4117], ["Be", 0.0934, 0.4905, 0.2495], ["O", 0.6305, 0.9158, 0.8143], ["Be", 0.6046, 0.2815, 0.0843], ["O", 0.8179, 0.0572, 0.7496], ["O", 0.7626, 0.6719, 0.8423], ["O", 0.6961, 0.5454, 0.5174], ["O", 0.742, 0.4566, 0.1981], ["Be", 0.4158, 0.5597, 0.359], ["Y", 0.8626, 0.289, 0.5927], ["O", 0.3825, 0.6796, 0.2944], ["Be", 0.6663, 0.0442, 0.7448], ["O", 0.876, 0.8683, 0.4025], ["O", 0.219, 0.0731, 0.9477], ["O", 0.0529, 0.7709, 0.2979], ["O", 0.159, 0.1653, 0.2462], ["O", 0.1065, 0.5538, 0.3837], ["Be", 0.3965, 0.9481, 0.2502], ["O", 0.4123, 0.8733, 0.6494], ["O", 0.8192, 0.0966, 0.5204], ["O", 0.8258, 0.7885, 0.1811], ["Be", 0.3067, 0.3557, 0.7646], ["O", 0.9604, 0.4125, 0.9573], ["O", 0.1483, 0.8231, 0.0113], ["Be", 0.6324, 0.6472, 0.784], ["Y", 0.4966, 0.1852, 0.6017], ["Y", 0.8473, 0.325, 0.0953], ["O", 0.4254, 0.4932, 0.0409], ["O", 0.2513, 0.7162, 0.5487], ["Be", 0.8742, 0.1701, 0.8357], ["Y", 0.6328, 0.3343, 0.3436], ["O", 0.985, 0.1774, 0.1118], ["Y", 0.5135, 0.4375, 0.8684], ["Be", 0.9235, 0.8486, 0.2662], ["O", 0.8274, 0.3798, 0.4119], ["O", 0.3491, 0.8756, 0.8734]]}, "structure_after_r2scan": {"lattice_angstrom": [[11.028, -0.2, -0.149], [-0.2, 11.134, 0.04], [-0.149, 0.04, 11.255]], "sites_fractional": [["Be", 0.837, 0.0996, 0.3842], ["Y", 0.363, 0.6803, 0.7099], ["Be", 0.2671, 0.7744, 0.9426], ["O", 0.1487, 0.5627, 0.1564], ["O", 0.0378, 0.3399, 0.4698], ["Y", 0.8451, 0.4925, 0.818], ["Be", 0.3279, 0.9437, 0.738], ["O", 0.3514, 0.507, 0.4683], ["Be", 0.6654, 0.6861, 0.5542], ["Y", 0.2223, 0.7474, 0.1847], ["O", 0.9578, 0.927, 0.6195], ["Be", 0.4661, 0.1521, 0.851], ["O", 0.421, 0.8645, 0.1542], ["O", 0.5111, 0.647, 0.8786], ["Be", 0.9713, 0.9183, 0.4861], ["O", 0.5144, 0.4887, 0.287], ["Be", 0.793, 0.8786, 0.0877], ["O", 0.4962, 0.3086, 0.1461], ["O", 0.6358, 0.3244, 0.5727], ["O", 0.5739, 0.7208, 0.6642], ["O", 0.0226, 0.8555, 0.8166], ["O", 0.0167, 0.1813, 0.8769], ["Y", 0.1774, 0.1557, 0.7638], ["Be", 0.8114, 0.7502, 0.4511], ["Be", 0.9522, 0.3234, 0.3554], ["O", 0.8549, 0.9253, 0.9732], ["O", 0.0029, 0.9688, 0.2134], ["Be", 0.462, 0.7413, 0.1986], ["O", 0.7881, 0.1571, 0.9483], ["Y", 0.5254, 0.8744, 0.9856], ["O", 0.6979, 0.2138, 0.1675], ["O", 0.2984, 0.286, 0.6301], ["Be", 0.0992, 0.9156, 0.31], ["O", 0.3835, 0.2815, 0.8663], ["O", 0.7394, 0.0404, 0.3051], ["O", 0.3881, 0.0918, 0.2304], ["Be", 0.3131, 0.4317, 0.588], ["O", 0.457, 0.0737, 0.9737], ["O", 0.8098, 0.2953, 0.7824], ["O", 0.463, 0.9445, 0.3819], ["O", 0.1638, 0.3751, 0.8084], ["O", 0.662, 0.74, 0.4046], ["Be", 0.8095, 0.5153, 0.4515], ["Be", 0.0692, 0.9067, 0.6993], ["O", 0.6612, 0.3404, 0.9649], ["O", 0.5584, 0.6957, 0.1108], ["Be", 0.0665, 0.3126, 0.9259], ["Be", 0.6974, 0.0773, 0.1847], ["Be", 0.0974, 0.446, 0.7022], ["Y", 0.7026, 0.6353, 0.2374], ["Be", 0.0103, 0.6588, 0.367], ["Be", 0.7642, 0.0286, 0.9793], ["Be", 0.4752, 0.4427, 0.1605], ["O", 0.1911, 0.6782, 0.8461], ["O", 0.177, 0.4913, 0.5961], ["Y", 0.2104, 0.5135, 0.9882], ["O", 0.019, 0.1577, 0.6331], ["Y", 0.2906, 0.8984, 0.4918], ["O", 0.7831, 0.7665, 0.5858], ["O", 0.2401, 0.9297, 0.2831], ["Be", 0.7023, 0.2424, 0.8671], ["O", 0.5954, 0.1703, 0.791], ["O", 0.8765, 0.6283, 0.3977], ["Be", 0.0972, 0.7711, 0.8875], ["Be", 0.3383, 0.0167, 0.9099], ["O", 0.0921, 0.9686, 0.4398], ["O", 0.962, 0.46, 0.6713], ["O", 0.3714, 0.0772, 0.7667], ["Be", 0.4412, 0.0911, 0.3681], ["Be", 0.461, 0.6303, 0.0153], ["O", 0.3329, 0.6883, 0.0274], ["Be", 0.0077, 0.111, 0.2336], ["Be", 0.6447, 0.4542, 0.6131], ["O", 0.9459, 0.1746, 0.3416], ["O", 0.3762, 0.4769, 0.7218], ["O", 0.6845, 0.9764, 0.0846], ["O", 0.0189, 0.3736, 0.2353], ["Y", 0.1277, 0.1705, 0.4684], ["Y", 0.0397, 0.0069, 0.0081], ["O", 0.1723, 0.3171, 0.046], ["Be", 0.2361, 0.5884, 0.489], ["O", 0.599, 0.0017, 0.6206], ["Be", 0.2624, 0.0814, 0.2933], ["Be", 0.9029, 0.0569, 0.6298], ["O", 0.1953, 0.9606, 0.6783], ["Y", 0.6592, 0.9379, 0.4469], ["Y", 0.822, 0.8442, 0.7645], ["Y", 0.3375, 0.2003, 0.0709], ["O", 0.3108, 0.1046, 0.4387], ["Be", 0.5505, 0.8761, 0.6886], ["O", 0.6457, 0.4994, 0.7432], ["Be", 0.0814, 0.4638, 0.4959], ["Be", 0.0951, 0.2689, 0.1589], ["O", 0.5428, 0.1744, 0.4136], ["Be", 0.0933, 0.4918, 0.2561], ["O", 0.6285, 0.9169, 0.8174], ["Be", 0.614, 0.2847, 0.084], ["O", 0.8183, 0.0616, 0.7453], ["O", 0.7658, 0.672, 0.8392], ["O", 0.6977, 0.5447, 0.5236], ["O", 0.7419, 0.4546, 0.1876], ["Be", 0.4182, 0.5587, 0.3566], ["Y", 0.8576, 0.2864, 0.5931], ["O", 0.3817, 0.6759, 0.2904], ["Be", 0.6648, 0.0459, 0.745], ["O", 0.8753, 0.8678, 0.3989], ["O", 0.2204, 0.0727, 0.9507], ["O", 0.0526, 0.7715, 0.2991], ["O", 0.1619, 0.1694, 0.2523], ["O", 0.1048, 0.5555, 0.3893], ["Be", 0.3937, 0.9486, 0.2529], ["O", 0.408, 0.8708, 0.6572], ["O", 0.818, 0.0942, 0.5171], ["O", 0.8242, 0.786, 0.178], ["Be", 0.308, 0.3556, 0.7626], ["O", 0.9754, 0.4195, 0.9536], ["O", 0.1435, 0.8199, 0.0109], ["Be", 0.6309, 0.6462, 0.7826], ["Y", 0.4948, 0.1829, 0.5993], ["Y", 0.8552, 0.3277, 0.0914], ["O", 0.4216, 0.4918, 0.0414], ["O", 0.2546, 0.7132, 0.541], ["Be", 0.8754, 0.1709, 0.8351], ["Y", 0.6341, 0.3299, 0.334], ["O", 0.9865, 0.1769, 0.1126], ["Y", 0.5145, 0.4392, 0.8731], ["Be", 0.9213, 0.8475, 0.2654], ["O", 0.8258, 0.381, 0.411], ["O", 0.3434, 0.8774, 0.8765]]}, "run_times": ["r²SCAN and HSE06 on the channel in our DFT code, 2 runs (3 to 12 atoms): 8 to 30 s each on 16 vCPUs (AMD EPYC, Intel Xeon).", "melt, quench and vibrations of the glass with PET-MAD, 6 runs (129 atoms): 2,192 to 3,341 s each on 4 vCPUs (AMD EPYC).", "r²SCAN relaxation of the glass in our DFT code, 6 runs (129 atoms): 73 to 225 s each on 16 vCPUs (AMD EPYC, Intel Xeon).", "levels of the glass in our DFT code, once with HSE06 and twice with dielectric-dependent PBE0, 6 runs (129 atoms): 179 to 435 s each on 16 vCPUs (AMD EPYC, Intel Xeon).", "melt and quench of the film with PET-MAD, 16 runs (154 atoms): 1,978 to 3,199 s each on 4 vCPUs (AMD EPYC).", "relaxation of the sheet on the film with PET-MAD and D3, 16 runs (190 atoms): 588 to 1,323 s each on 4 vCPUs (AMD EPYC).", "r²SCAN+rVV10 relaxation of the stack in our DFT code, 16 runs (190 atoms): 67 to 285 s each on 16 vCPUs (AMD EPYC)."]}